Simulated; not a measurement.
{"formula": "CuGePSe", "space_group": "R3m", "property": "plasma frequency and Fermi velocity", "method": {"name": "r²SCAN", "program": "The DFT code and BoltzTraP2 26.3.1", "known_error": "In our tests on 28 metals, its plasma frequencies missed the measured ones by 13% in the median and were mostly too high, most of all in the magnets Fe and FeSn, at 1.7 and 2.6 times the measured."}, "notes": ["BoltzTraP2 interpolated the bands from 290 irreducible k-points. The sums over the Fermi surface are at 300 K, without spin–orbit coupling. The plasma frequency is Drude's, unscreened. All electrons are taken to have one mean free path λ, which isn't calculated. Correlations that make electrons heavier are left out.", "The remaining notes are on the crystal's structure and ground state.", "r²SCAN puts Cu's and Ag's filled d levels too high, so such a compound's gap is typically 0.6 to 1.1 eV too narrow, and can close."], "caution": "Some of these results are doubtful; see the notes after them.", "values": {"plasma_frequency_eV": 1.47, "rms_fermi_velocity_1e5_m_per_s": 3.83, "resistivity_times_mean_free_path_1e-16_ohm_m2": 91.0, "lowest_plasma_frequency_eV": 1.1, "highest_plasma_frequency_eV": 1.63, "resistivity_times_mean_free_path_along_best_axis_1e-16_ohm_m2": 77.1, "resistivity_times_mean_free_path_along_worst_axis_1e-16_ohm_m2": 143}, "structure": {"cell": {"a": 3.845, "c": 19.057}, "sites": [["Cu", "3a", 0, 0, 0], ["Ge", "3a", 0, 0, 0.4991], ["P", "3a", 0, 0, 0.1153], ["Se", "3a", 0, 0, 0.6228]], "relaxed_in": "r²SCAN", "starting_structure": "a calculated one from the Materials Project"}, "ground_state": {"method": "r²SCAN", "program": "dft", "energy_above_hull_meV_per_atom": 24, "magnetic_order": "none"}, "notes_on_the_results": {"notes": ["The plasma frequency is 1.63 eV in the ab plane and 1.10 along c, with a root mean square of 1.47.", "The resistivity times λ is 77.1 × 10⁻¹⁶ Ω m² in the ab plane and 143 along c, with a harmonic mean of 91.0.", "In this method it has few carriers, whose number rests on a slight overlap of the bands, so these figures are only rough."]}, "run_times": {"this_property": ["r²SCAN single point with band energies, 3 runs (4 atoms, 500 k-points): from 10 s (bands at 98 k-points) to 15 s (bands at 320 k-points) on 4 vCPUs (AMD EPYC), summing to 38 s.", "BoltzTraP2, band interpolation and Boltzmann transport, 2 runs (4 atoms, 3 bands): 4 s (98 irreducible k-points) and 4 s (290 irreducible k-points) on 4 vCPUs (Intel Xeon).", "Together these used 3.1 vCPU-minutes."]}}